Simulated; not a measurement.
{"formula": "Pu2Pt2In", "space_group": "P4/mbm", "property": "a calculation that gave no result", "of": {"calculation": "a slab", "settings": {"faces": 3, "most_electrons": 2100, "hybrid_electrons": 1200, "states": true, "thickness": 12, "hybrid": false}, "face": "(1 0 0)", "cut": "2 of 2"}, "method": {"name": "a slab, for the crystal as relaxed in r²SCAN", "program": "dft"}, "notes": ["The remaining notes are on the crystal's structure and ground state.", "A partly filled 5f shell has several states in r²SCAN, and a calculation can end in one that is up to 0.1 eV per atom above the lowest, with another gap and another ranking of the magnetic orders. In our tests, r²SCAN's volumes for metals with moments on plutonium ran from 6% too small to 10% too large.", "The ground state's moments on plutonium are the spins alone, without the orbital moments that spin–orbit coupling brings. The real moments on plutonium, and their order, may be quite different, and in many such metals they vanish.", "DFT can miss strong correlation in the 5f bands of plutonium, so the real states at the Fermi level may be quite different.", "r²SCAN can give a metal moments that are too large, or that the real one lacks, and can choose the wrong order."], "caution": "The crystal's structure or ground state is in some doubt; see the notes after the results.", "structure": {"cell": {"a": 7.718, "c": 3.827}, "sites": [["Pu", "4g", 0.1737, 0.6737, 0], ["Pt", "4h", 0.3697, 0.8697, 0.5], ["In", "2b", 0, 0, 0.5]], "relaxed_in": "r²SCAN", "starting_structure": "a calculated one from the Materials Project"}, "ground_state": {"method": "r²SCAN", "program": "dft", "energy_above_hull_meV_per_atom": 1, "magnetic_order": "antiferromagnetic"}, "notes_on_the_results": {"notes": ["The slab of (1 0 0) gave no values. A run needed more time or memory than it was given.", "The remaining notes are on the crystal's structure and ground state.", "In its magnetic order, a distortion strains the crystal by up to 0.5% and shifts atoms by up to 0.02 Å, which is averaged out in the structure that is given.", "Spin–orbit coupling takes the ground state's density of states at the Fermi level from 1.02 to 1.67 per eV per atom. So large a change may come from a sharp peak, and is then unreliable."]}, "run_times": {"this_calculation": ["The learned potential PET-OMat, first guess at the structure, which DFT may not use (20 atoms): 10 s on 4 vCPUs (Intel Xeon).", "The learned potential PET-OMat, screening and relaxations of candidate slabs, 3 runs (at most 96 atoms): from 41 s (1 face) to 3.1 min (9 faces) on 16 vCPUs, summing to 5.3 min.", "r²SCAN relaxation in a fixed cell (40 atoms, 20 k-points, spin-polarised, cell with vacuum, 6 steps): 3.3 h on 16 vCPUs (Intel Xeon).", "r²SCAN relaxation in a fixed cell, 4 runs (spin-polarised, cell with vacuum): from 61 min (80 atoms, 15 k-points, 5 steps) to 3.8 h (40 atoms, 20 k-points, 4 steps) on 32 vCPUs, summing to 11 h.", "r²SCAN single point, 3 runs (spin-polarised): from 13 min (20 atoms, 480 k-points) to 1.9 h (40 atoms, 40 k-points, cell with vacuum) on 16 vCPUs (Intel Xeon), summing to 2.3 h.", "r²SCAN single point, 3 runs (40 atoms, 40 k-points, spin-polarised, cell with vacuum): 1.9 to 2.5 h each on 32 vCPUs (Intel Xeon), summing to 6.5 h.", "r²SCAN relaxation in a fixed cell, with its SCF unconverged, 4 runs (40 atoms, spin-polarised, cell with vacuum): from 59 min (20 k-points) to 2.6 h (20 k-points, 3 steps) on 16 vCPUs (Intel Xeon), summing to 5.7 h.", "r²SCAN relaxation in a fixed cell, unfinished (40 atoms, 25 k-points, spin-polarised, cell with vacuum): 5.0 h on 32 vCPUs (Intel Xeon).", "r²SCAN single point, with its SCF unconverged, 2 runs (80 atoms, 32 k-points, spin-polarised, cell with vacuum): 84 min to 2.9 h each on 32 vCPUs (Intel Xeon).", "r²SCAN single point, with its SCF unconverged, 3 runs (40 atoms, 40 k-points, spin-polarised, cell with vacuum): 87 min to 3.0 h each on 16 vCPUs (Intel Xeon), summing to 6.4 h.", "r²SCAN single point, out of memory (80 atoms, 32 k-points, spin-polarised, cell with vacuum): 4 s on 32 vCPUs (Intel Xeon).", "Together these used 1153 vCPU-hours."]}}